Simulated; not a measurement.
{"formula": "La2Rh2Ag", "space_group": "Immm", "property": "orbital make-up of the electronic states", "method": {"name": "r²SCAN, with Löwdin's projections of the states", "program": "our DFT code", "known_error": "In our tests on 61 crystals, our DFT code and VASP agreed within 0.05 eV on a centre and 1 point on a share nine times in ten, but another choice of orbitals often changes a share by 10 to 60% of itself, and typically moves a centre by 0.1 eV, or by 0.3 for an early metal's d and 0.7 for a metal's p."}, "notes": ["Our DFT code projects the states on free atoms' orbitals, made orthogonal by Löwdin's method, and our own script averages over energy, so counts and shares are approximate.", "A shell's centre is the mean energy of the middle 80% of its filled states, over all its element's atoms, and its marks are the means around their 10% and 90% points. Its count includes its share of the bonds, so a formally empty shell has one too.", "Energies are from the Fermi level, and states are counted down to −12 eV, or −17 for La 5d. A shell may have gaps between its marks, so its centre is a mean and needn't be a level. Weight in a distant band can pull a mark far out, and the centre too.", "Densities of states are of both spins, and are converged to about 5%, except beside narrow peaks and in dips. Those at the Fermi level are averaged over about 0.1 eV, so beside a steep edge they take in its tail.", "The rest of the states lies in shells that aren't named, such as most elements' outer s, or in no orbital, as between the atoms. Most metals' empty p shells aren't projected on, so their neighbours' counts and shares take in part of that weight.", "The d shell of La is wide enough to take in part of the neighbours' states, so its weight in the filled states and at the Fermi level can be too high.", "The f shell of La is empty in the free atom, so its count is mixed in from other states, and its weight in the filled states and at the Fermi level depends much on the projection."], "values": {"filled_shells": {"La 5d": {"electrons_per_atom": 2.1, "centre_eV": -2.46, "lower_mark_eV": -4.6, "upper_mark_eV": -0.6}, "La 4f": {"electrons_per_atom": 0.2, "centre_eV": -2.04, "lower_mark_eV": -3.8, "upper_mark_eV": -0.6}, "Rh 4d": {"electrons_per_atom": 8.4, "centre_eV": -2.27, "lower_mark_eV": -3.5, "upper_mark_eV": -1.2}, "Ag 4d": {"electrons_per_atom": 9.7, "centre_eV": -5.22, "lower_mark_eV": -5.5, "upper_mark_eV": -4.0}}, "states_at_the_fermi_level_per_eV_per_atom": 0.63, "mean_states_per_eV_per_atom_in_ranges_from_the_fermi_level": {"−1.5 to 0 eV": 0.66, "−0.3 to 0 eV": 0.48, "0 to 0.3 eV": 0.92, "0 to 1.5 eV": 0.85}, "shares_at_the_fermi_level_percent": {"La 5d": 46, "Rh 4d": 23, "La 4f": 4, "Ag 4d": 2, "the rest": 25}, "states_at_the_fermi_level_per_eV_per_atom_of_its_element": {"La 5d": 0.72, "La 4f": 0.067, "Rh 4d": 0.35, "Ag 4d": 0.07}}, "structure": {"cell": {"a": 4.601, "b": 5.934, "c": 8.223}, "sites": [["La", "4i", 0, 0, 0.2938], ["Rh", "4g", 0, 0.2647, 0], ["Ag", "2b", 0, 0.5, 0.5]], "relaxed_in": "r²SCAN", "starting_structure": "a calculated one from the Alexandria database"}, "ground_state": {"method": "r²SCAN", "program": "our DFT code", "energy_above_hull_meV_per_atom": 40, "magnetic_order": "none"}, "notes_on_the_results": {"notes": ["Within 1.5 eV of the Fermi level the density of states, per eV and atom and averaged over about 0.1 eV, is highest (1.44) at the lower end of that range. Within 1.5 eV of the Fermi level it is lowest (0.24) at −0.50 eV."]}, "run_times": {"this_property": ["Our DFT code, r²SCAN single point with density of states (5 atoms, 10×10×10 k-mesh, 18×18×18 k-mesh for the density of states): 26 s on 16 vCPUs (AMD EPYC)."]}}